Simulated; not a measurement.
{"formula": "RbSmO2", "space_group": "R-3m", "property": "point defect", "of": {"defect": "Zr on Sm's site"}, "method": {"name": "HSE06 supercell at one k-point, with the atoms held where r²SCAN left them after a search in PBEsol, and corrected for its size", "program": "VASP 6.6.1, with our DFT code for the band gap and the permittivities, and pydefect 0.10.1 for the correction"}, "notes": ["Charges from +1 to −1 were calculated, in a supercell of 48 atoms whose images lie 9.9 Å apart. There, at one mean-value k-point, away from Γ, VASP relaxed nine defect structures with PBEsol, and then, with r²SCAN, the best at each charge that the defect held. A relaxation stops, often at its first step in the second functional, once it is predicted to gain under 4 meV more in the first or 8 meV in the second, and that gain is counted. One that runs out of steps may have up to 50 meV left. The size correction (after Kumagai and Oba) uses a static permittivity of 10.3 to 19.0 by axis.", "Only the nearest neighbours are listed, so longer bonds may be left out.", "The remaining notes are on the crystal's structure and ground state.", "Sm is calculated as trivalent, with its 4f electrons held in the core, so their moment and levels are left out. Its PAW file is pslibrary's, regenerated with an added f projector that was set by agreement with VASP.", "Sm's empty 4f level may really lie below the conduction band, and narrow the gap.", "The gap in r²SCAN is usually too narrow, unless a real 4f level lies inside it."], "caution": "Some of these results are doubtful; see the notes after them.", "structure": {"cell": {"a": 3.582, "c": 19.619}, "sites": [["Rb", "3a", 0, 0, 0], ["Sm", "3b", 0, 0, 0.5], ["O", "6c", 0, 0, 0.2267]], "relaxed_in": "r²SCAN", "starting_structure": "a measured one from the Crystallography Open Database"}, "values": {"host_band_gap_eV": 4.93, "stable_charges": [1, 0], "further_charges_may_be_stable": true, "transition_levels": [{"charges": "+1/0", "above_valence_band_eV": 4.9, "below_conduction_band_eV": 0.03, "kind": "shallow donor"}]}, "ground_state": {"method": "r²SCAN", "program": "our DFT code", "energy_above_hull_meV_per_atom": 0, "magnetic_order_without_4f_moments": "none"}, "notes_on_the_results": {"notes": ["VASP then ran HSE06 on two of the defect's structures and on the perfect cell, with the atoms held. Those are the states that were stable in r²SCAN or might become so, with any other spin that lay lowest in PBEsol but that neither of the two could hold, and the hybrid hasn't tested any other charge. The valence-band top is the perfect cell's highest level, moved by r²SCAN's step from its k-point to the true top, and the gap of 4.9 eV is HSE06's by our DFT code. The 4f electrons of Sm are held in the core, so any band edge, level or trapping that they would bring is left out.", "As the Fermi level rises through the gap, the defect's charge goes from +1 to 0. (+1/0) is shallow: no deeper state of its electron was found, and a hydrogen-like model with a calculated band mass of 0.59 free-electron masses binds it by roughly 0.034 eV. No negative state was found to be stable in the gap (but no starting structure put a second electron into the first one's distortion).", "Counting from the valence-band top, the study from r²SCAN's energies, in the same gap, has (+1/0) at 4.65 eV. That study's energy at a charge of 0 isn't plain r²SCAN's, whose self-interaction tends to spread a carrier. The trapped electron's energy is taken from its orbital, as calculated in the same structure without that carrier.", "At a charge of +1, it has 6 O at 2.17 Å, where Sm had 6 O at 2.38 Å.", "Where Zr has a partly filled d or f shell, its levels are less sure, since its structures and spins come from semilocal functionals, and a hybrid too can misplace such a shell. At a charge of −1 the extra electrons spread widely from each of the search's usual starting structures that settled in PBEsol, whose conduction band lies too low. So three distorted starting structures were relaxed again at a k-point where that band lies 0.27 eV higher. None gave a settled structure with those electrons localised in the gap. A DX centre isn't ruled out.", "A shallow level's depth isn't the hybrid's own, since the model takes its mass and permittivity from the study in r²SCAN. HSE06 often makes so wide a gap too narrow, by a few tenths of an eV or, in the widest, by over 2 eV, so levels may lie further from one edge or both than is given, and one just inside the true gap may be missed.", "Another form of this crystal is 1 meV per atom lower, so this one may be unstable to a distortion that this supercell can't hold."], "on_the_method": {"known_error": "Twenty donors' levels were 0.13 eV from measured ones on average, but the eight deeper than 0.1 eV were 0.3 off and the worst 1.2."}}, "run_times": {"this_property": ["Our DFT code, r²SCAN single point (4 atoms, 196 k-points): 5 s on 4 vCPUs (Intel Xeon).", "Our DFT code, HSE06 single point with band energies (4 atoms, 81 k-points, bands at 3 k-points): 22 s on 16 vCPUs (Intel Xeon).", "Our DFT code, r²SCAN single point with band energies (4 atoms, 256 k-points, bands at 4 k-points): 4 s on 4 vCPUs (Intel Xeon).", "Our DFT code, r²SCAN DFPT Γ-point phonons, permittivity and Born charges with their ground state (4 atoms, 196 k-points, 256-point k-mesh for the field's response in a reduced basis, 672-point k-mesh for the sum of the electric susceptibility): 3.6 min on 4 vCPUs (Intel Xeon).", "pydefect, finite-size charge corrections, 13 runs: 2 s each on 4 vCPUs (Intel Xeon), summing to 26 s.", "Its runs, timed or not, include those on the perfect crystal, and the semilocal search for the defect's structures."]}}